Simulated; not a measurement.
{"formula": "HfN", "space_group": "Fm-3m", "property": "pair of antisites", "of": {"defect": "Hf and N on each other's sites", "charge": 0}, "method": {"name": "r²SCAN supercell, relaxed in a fixed cell", "program": "dft", "known_error": "It wasn't checked against measurement; in seven tests a larger cell changed it by up to 0.34 eV, and may change it by more where the two atoms aren't neighbours or leave their sites."}, "notes": ["DFT relaxed at least one pair, and any others may have been relaxed only by a learned potential (PET-OMat).", "The values leave out spin–orbit coupling.", "The remaining notes are on the crystal's structure and ground state.", "A real form can lie above another if it is made at high pressure or temperature. DFT can also misrank two forms, as r²SCAN puts rutile above anatase, and hcp Co above bcc."], "caution": "Some of these results are doubtful; see the notes after them.", "structure": {"cell": {"a": 4.525}, "sites": [["Hf", "4a", 0, 0, 0], ["N", "4b", 0.5, 0.5, 0.5]], "relaxed_in": "r²SCAN", "starting_structure": "a measured one from the Crystallography Open Database"}, "values": {"energy_to_exchange_two_nearby_atoms_eV": null}, "ground_state": {"method": "r²SCAN", "program": "dft", "energy_above_hull_meV_per_atom": 39, "magnetic_order": "none"}, "notes_on_the_results": {"notes": ["Its energy isn't settled. No pair that was calculated stays exchanged: on relaxing, an atom goes back to its own site.", "The remaining notes are on the crystal's structure and ground state.", "The crystal lies 39 meV per atom above another structure of this formula, one from OQMD in space group P6_3/mmc."]}, "run_times": {"this_property": ["The learned potential PET-OMat, relaxations of a supercell with an antisite pair, 2 runs (54 atoms, 1 defect position): 19 to 22 s each on 16 vCPUs (Intel Xeon).", "r²SCAN relaxation in a fixed cell, 2 runs (54 atoms, 3×3×3 k-mesh): 7.2 min (18 steps) and 20 min (25 steps) on 16 vCPUs.", "r²SCAN single point, 2 runs (2 atoms): 1 s (9×9×9 k-mesh) and 2 s (18×18×18 k-mesh) on 4 vCPUs (AMD EPYC).", "Together these used 7.5 vCPU-hours.", "Its runs, timed or not, include those on the perfect crystal."]}}